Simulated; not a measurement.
{"formula": "CsSnBr3", "space_group": "P4/mbm", "property": "band gap", "method": {"name": "HSE06, without phonons or spin–orbit coupling, but for the values that name the coupling", "program": "dft", "known_error": "In our tests on 31 oxides and halides of Zn, Cd, Ga, In, Ge, Sn or Sb, HSE06's gap was nearly always narrower than the measured one, by 0.55 eV on average."}, "notes": ["The change that spin–orbit coupling makes to the gap is from HSE06 made self-consistent with it.", "If this is a halide perovskite, its gap with the coupling is far too narrow: in our tests by 0.5 eV with germanium, and in static cubic cells by 1.1 to 2.1 with tin and 1.5 with lead."], "values": {"band_gap_eV": 0.92, "gap_type": "direct", "valence_top_at": "Z", "conduction_bottom_at": "Z", "least_direct_gap_eV": 0.92, "band_gap_with_spin_orbit_eV": 0.66, "least_direct_gap_with_spin_orbit_eV": 0.66}, "structure": {"cell": {"a": 8.068, "c": 5.842}, "sites": [["Cs", "2c", 0, 0.5, 0.5], ["Sn", "2a", 0, 0, 0], ["Br", "2b", 0, 0, 0.5], ["Br", "4g", 0.2024, 0.7024, 0]], "relaxed_in": "r²SCAN+rVV10", "starting_structure": "a calculated one from the Alexandria database"}, "ground_state": {"method": "r²SCAN+rVV10", "program": "dft", "energy_above_hull_meV_per_atom": 1, "band_gap_eV": 0.65, "band_gap_with_spin_orbit_eV": 0.41, "magnetic_order": "none"}, "run_times": {"this_property": ["HSE06 single point with band energies (10 atoms, 54 k-points, bands at 1 k-point): 20 s on 16 vCPUs (Intel Xeon).", "HSE06 single point (10 atoms, 8 k-points): 6 s on 16 vCPUs (Intel Xeon).", "HSE06+SOC single point (10 atoms, 8 k-points): 34 s on 16 vCPUs (Intel Xeon).", "Together these used 16 vCPU-minutes."]}}